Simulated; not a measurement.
{"material": "amorphous Ge₁₂As₅Se₈₃", "family": "selector and phase-change alloys", "design": {"base": "Se", "second": "Ge", "second_percent": 12, "third": "As", "third_percent": 5, "fourth": null, "fourth_percent": 0}, "nominal_atomic_percent": {"As": 5.0, "Ge": 12.0, "Se": 83.0}, "method": "One cell of this glass, which learned potentials quenched from the melt and DFT then relaxed. One cell's values scatter about the glass's. The melts were cooled under a load, which was chosen to bring six trial glasses near their measured densities. So fast a quench leaves more disorder than a real glass has, and the composition may really crystallise or unmix. VASP then calculated the cells in r²SCAN+rVV10 at one k-point, without spin. A cell counts as relaxed if no force is over 0.15 eV/Å. A learned potential proposes how the ions follow a strain or a field, and directions in which it slides are pinned. That can leave one cell's modulus a fifth too high. The moduli are Voigt's averages, an upper bound. Neighbours are counted within 0.4 Å of the sum of their covalent radii but not across four-membered rings, and their means are over the atoms. The mean bond length averages each kind of bond's median. The formation energy is from the elements' crystals and molecules, whose runs had their own cutoff and k-meshes, with no correction. The electrons' responses are plain r²SCAN's. The spectrum is of independent electrons on a finer mesh, with the empty bands raised by HSE06's shift. Tauc's line is fitted where α is 100,000 to 400,000 per cm. The index is at 1550 nm, from that spectrum alone. The index leaves out the defects' absorption, below the Tauc gap or under 0.25 eV in r²SCAN. A nearly gapless cell's index can be a fifth from the others'.", "check_against_measurements": {"summary": "Against measurements on chalcogenide films and glasses, this method's mean error, and its root-mean-square error in a change, were: density 3% low and 4% (32 cases, and 1 with no value); Young's modulus 14% low and 20% (32 cases); index 7% high and 11% (18 cases); dielectric constant κ 4% high and 24% (8 cases, and 2 with no value); Tauc gap 22% low and 29% (27 cases). Over amorphous materials of all sorts, they were 1% high and 2% for 50 bond lengths, and 1% high and 13% for 53 coordination numbers. Between like materials the Tauc gap did no better than predicting no change. There were too few cases to judge dielectric constant κ. No formation energy or thermal conductivity was compared.", "properties": {"density": {"bar": "met", "least_change_taken_as_resolved": "10%"}, "Young's modulus": {"bar": "missed, with an error in a change of 20%, against a bar of 13% and 44% for predicting no change", "least_change_taken_as_resolved": "22%"}, "refractive index": {"bar": "missed, with an error in a change of 11%, against a bar of 3.5% and 22% for predicting no change", "least_change_taken_as_resolved": "13%"}, "mean bond length": {"bar": "missed, with an error in a change of 2.7% among films, against a bar of 2% and 22% for predicting no change", "least_change_taken_as_resolved": "4%"}, "mean coordination number": {"bar": "missed, with an error in a change of 13% (15% among films), against a bar of 10% and 69% for predicting no change", "least_change_taken_as_resolved": "17%"}}, "failed": {"Tauc gap, between like materials": "an error in a change of 29%, against a bar of 9% and 24% for predicting no change"}}, "atoms_in_the_cell": {"As": 6, "Ge": 12, "Se": 84}, "density_g_per_cm3": 4.212, "youngs_modulus_gpa": 13.722, "mean_coordination": 2.294, "mean_bond_length_angstrom": 2.375, "formation_energy_ev_per_atom": -0.046, "static_dielectric_constant": 7.766, "refractive_index": 2.533, "tauc_gap_ev": 1.727, "bulk_modulus_gpa": 11.371, "shear_modulus_gpa": 5.282, "electronic_dielectric_constant": 6.421, "hse06_gap_between_levels_at_gamma_ev": 2.073, "failures": [], "structure_from_the_learned_potential": {"cubic_cell_side_angstrom": 14.576, "positions_angstrom": {"As": [[5.037, 11.6, 0.436], [8.31, 13.329, 11.678], [8.523, 3.697, 10.72], [3.995, 0.45, 7.403], [13.396, 14.379, 6.033], [11.109, 9.354, 10.233]], "Ge": [[6.708, 2.98, 2.069], [5.796, 0.391, 13.539], [10.182, 2.609, 3.238], [10.001, 12.67, 5.255], [9.645, 10.701, 2.024], [13.379, 8.102, 12.678], [0.686, 10.142, 3.97], [7.483, 8.532, 0.249], [12.341, 3.658, 5.813], [6.422, 6.512, 3.059], [12.875, 8.852, 1.741], [6.709, 13.767, 6.172]], "Se": [[3.192, 1.157, 11.222], [3.936, 5.817, 0.586], [11.995, 13.959, 13.625], [10.011, 3.665, 5.35], [10.925, 2.85, 14.492], [11.165, 6.812, 6.678], [5.913, 10.779, 12.897], [2.342, 13.666, 6.206], [7.473, 2.931, 7.46], [7.313, 10.086, 2.066], [10.666, 1.398, 11.063], [4.247, 7.246, 2.414], [12.537, 10.225, 11.996], [8.947, 14.57, 6.225], [1.266, 10.297, 6.302], [2.454, 13.733, 1.391], [13.159, 2.956, 13.712], [0.657, 12.803, 11.532], [3.072, 3.131, 2.911], [9.44, 8.988, 13.558], [3.863, 8.901, 9.953], [10.009, 12.889, 2.865], [8.926, 5.888, 11.71], [0.951, 0.588, 11.208], [2.164, 4.4, 1.189], [3.38, 12.412, 3.15], [7.319, 6.752, 6.641], [13.19, 5.836, 5.78], [10.272, 11.439, 9.375], [14.473, 1.773, 0.588], [3.735, 5.564, 6.431], [14.486, 8.003, 3.269], [6.62, 4.362, 3.991], [8.095, 11.398, 10.227], [11.761, 9.026, 6.681], [6.374, 13.56, 0.793], [2.702, 10.26, 2.692], [4.805, 9.221, 7.823], [0.497, 13.888, 7.668], [12.779, 2.845, 7.991], [10.853, 8.939, 3.026], [12.699, 6.503, 11.0], [10.775, 4.326, 1.734], [0.905, 8.036, 6.826], [7.921, 6.428, 1.213], [11.937, 0.992, 3.366], [8.593, 10.874, 5.911], [2.333, 6.964, 5.256], [8.782, 4.575, 8.514], [3.63, 11.047, 10.81], [12.132, 12.277, 6.247], [12.94, 9.482, 8.688], [5.644, 13.435, 8.253], [11.139, 5.253, 12.254], [2.421, 3.567, 6.421], [12.278, 14.279, 11.266], [7.246, 3.837, 14.463], [6.127, 3.304, 10.806], [7.023, 8.508, 8.13], [7.31, 8.052, 4.611], [13.708, 10.966, 1.03], [0.464, 4.521, 9.518], [5.229, 0.868, 5.374], [2.997, 12.447, 14.069], [2.134, 3.093, 8.697], [6.689, 11.777, 4.863], [1.568, 11.678, 9.73], [5.548, 8.502, 13.504], [9.966, 11.152, 14.305], [2.072, 6.459, 12.283], [12.544, 7.163, 0.13], [5.917, 13.644, 11.586], [13.658, 11.747, 3.243], [7.765, 1.746, 13.497], [4.668, 1.679, 1.939], [1.736, 6.449, 9.949], [11.932, 0.669, 7.724], [14.08, 14.006, 14.554], [5.488, 3.555, 8.525], [3.786, 1.662, 13.498], [8.905, 0.323, 9.946], [1.139, 8.539, 12.816], [8.273, 1.312, 2.702], [13.534, 2.587, 4.04]]}}, "structure_relaxed_by_dft": {"cubic_cell_side_angstrom": 14.637, "positions_angstrom": {"As": [[5.028, 11.47, 0.299], [8.358, 13.534, 11.632], [8.234, 4.149, 11.22], [3.992, 0.287, 7.259], [13.415, 14.416, 6.008], [11.345, 9.513, 10.454]], "Ge": [[6.772, 2.905, 2.102], [5.859, 0.259, 13.617], [10.099, 2.532, 3.446], [10.073, 12.578, 5.306], [9.717, 10.691, 1.982], [13.652, 8.026, 12.765], [0.622, 10.144, 3.956], [7.616, 8.498, 0.187], [12.191, 3.659, 5.965], [6.561, 6.493, 2.992], [12.94, 8.864, 1.683], [6.781, 13.618, 6.158]], "Se": [[3.325, 1.396, 11.263], [4.126, 5.767, 0.507], [12.077, 14.113, 13.464], [9.862, 3.495, 5.604], [11.046, 2.881, 0.128], [11.089, 6.898, 6.711], [6.063, 10.713, 12.865], [2.267, 13.642, 6.114], [6.083, 3.478, 8.38], [7.383, 10.035, 2.013], [10.619, 1.669, 11.112], [4.409, 7.262, 2.304], [12.963, 10.238, 12.146], [8.996, 14.467, 6.283], [1.254, 10.191, 6.29], [2.445, 13.68, 1.234], [13.325, 3.058, 14.175], [0.726, 13.102, 11.356], [3.136, 3.047, 2.807], [9.569, 9.045, 13.552], [3.614, 8.98, 9.934], [9.98, 12.861, 2.922], [9.254, 6.299, 11.689], [1.076, 0.835, 11.254], [2.324, 4.4, 1.081], [3.365, 12.392, 2.998], [7.315, 6.798, 6.66], [12.972, 5.851, 5.655], [10.562, 11.632, 9.613], [14.557, 1.613, 0.816], [3.879, 5.492, 6.329], [14.509, 7.996, 3.257], [6.607, 4.344, 3.97], [8.284, 11.611, 10.153], [11.818, 9.09, 6.83], [6.392, 13.406, 0.759], [2.605, 10.228, 2.634], [4.576, 9.133, 7.801], [0.481, 14.029, 7.638], [12.708, 2.825, 8.121], [10.916, 8.907, 2.97], [12.993, 6.465, 11.042], [10.71, 4.285, 1.983], [0.894, 7.911, 6.716], [8.06, 6.373, 1.141], [11.894, 0.956, 3.505], [8.735, 10.75, 6.039], [2.405, 6.882, 5.187], [8.247, 4.282, 8.795], [3.749, 11.181, 10.736], [12.217, 12.277, 6.314], [13.094, 9.481, 8.795], [5.615, 13.36, 8.197], [11.35, 5.292, 12.217], [2.64, 3.465, 6.169], [12.387, 0.132, 11.16], [7.43, 3.629, 14.531], [5.885, 4.558, 11.672], [6.875, 8.609, 8.048], [7.495, 7.996, 4.573], [13.675, 11.009, 0.976], [0.546, 4.493, 9.117], [5.291, 0.589, 5.247], [3.046, 12.443, 13.938], [2.164, 2.947, 8.399], [6.804, 11.56, 4.955], [1.942, 12.223, 9.548], [5.738, 8.432, 13.396], [10.016, 11.213, 14.335], [2.071, 6.115, 12.125], [12.64, 7.129, 0.097], [5.947, 13.739, 11.553], [13.663, 11.769, 3.217], [7.928, 1.46, 13.776], [4.74, 1.593, 1.901], [1.662, 6.455, 9.773], [11.926, 0.642, 7.705], [14.133, 14.047, 14.448], [5.029, 5.19, 9.576], [3.923, 1.65, 13.569], [8.92, 0.532, 9.953], [1.416, 8.212, 12.88], [8.243, 1.195, 2.843], [13.462, 2.557, 4.249]]}}, "run_times": ["melt and quench on a learned NEP in LAMMPS, and an anneal on PET-MAD-S 1.6, 6 runs (97 to 102 atoms): 839 to 1,099 s each on 4 vCPUs (AMD EPYC).", "r²SCAN+rVV10 relaxation in VASP, 6 runs (97 to 102 atoms): 472 to 1,533 s each on 16 vCPUs (AMD EPYC, Intel Xeon).", "r²SCAN response to a field in VASP, 4 runs (97 to 102 atoms): 1,685 to 1,983 s each on 16 vCPUs (AMD EPYC).", "r²SCAN+rVV10 force constants in VASP, 4 runs (97 to 102 atoms): 505 to 876 s each on 16 vCPUs (AMD EPYC, Intel Xeon).", "r²SCAN+rVV10 elastic constants in VASP, 6 runs (97 to 102 atoms): 656 to 1,547 s each on 16 vCPUs (AMD EPYC, Intel Xeon).", "HSE06 levels in VASP, 4 runs (97 to 102 atoms): 211 to 247 s each on 16 vCPUs (AMD EPYC, Intel Xeon).", "r²SCAN optical spectrum in VASP, 4 runs (97 to 102 atoms): 458 to 760 s each on 16 vCPUs (AMD EPYC)."]}